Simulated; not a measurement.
{"formula": "Zr6MnP2", "space_group": "P-62m", "property": "altermagnetism and spin splitting", "method": {"name": "r²SCAN", "program": "dft", "known_error": "Its classing of a given order agreed with a second analysis for all 137 antiferromagnets in our tests, so it is as sure as the calculated order and structure."}, "notes": ["The remaining notes are on the crystal's structure and ground state.", "r²SCAN can give a metal moments that are too large, or that the real one lacks, and can choose the wrong order."], "structure": {"cell": {"a": 7.323, "c": 3.688}, "sites": [["Zr", "3f", 0.418, 0, 0], ["Zr", "3g", 0.7467, 0, 0.5], ["Mn", "1a", 0, 0, 0], ["P", "2d", "1/3", "2/3", 0.5]], "relaxed_in": "r²SCAN", "starting_structure": "a calculated one from the Open Quantum Materials Database"}, "values": {"is_altermagnet": false, "largest_spin_moment_within_a_sphere_μB": 2.65}, "ground_state": {"method": "r²SCAN", "program": "dft", "energy_above_hull_meV_per_atom": 92, "magnetic_order": "antiferromagnetic"}, "notes_on_the_results": {"notes": ["In the calculated order, spins are parallel out to 3.69 Å, and opposed in 2/3 of the Mn–Mn pairs at 7.32 Å and in none at 7.38 Å. The real crystal's pattern can be another.", "It isn't an altermagnet, since a translation takes one spin's atoms to the other's, which makes the two spins' bands the same at every k-point. None of the orders that were searched is one."]}}